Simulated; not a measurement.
{"material": "amorphous SiO₂/largely crystalline HfO₂ with an oxide layer of 50% C and 50% Ta", "family": "dipole layers between amorphous silica and largely crystalline hafnia", "design": {"dopant": "Ta", "codopant": "C", "share": 50}, "added_cations_1e14_per_cm2": {"C": 3.63, "Ta": 3.63}, "method": "Learned potentials made this structure. NEP89 quenched the two films, and PET-MAD relaxed them, and then, with every mass set to 25 u, melted the middle of the stack at 5000 K, held it at 3200 K for 4.5 ps, cooled it to 1400 K in 9 ps and then to 100 K, and relaxed it. r²SCAN at 500 eV (PAW, Γ point, dipole correction) then relaxed it for up to 12 steps, towards 0.12 eV/Å. Atoms tagged 0 stayed where the potentials put them, and those tagged 2 moved as one body. The undoped stacks' and crystalline oxides' values were calculated beforehand in the DFT code, with the same PAW files. A threshold shift is the vacuum step of a blank, which is the same stack with a layer of HfO₂, less this stack's. In trials with C alone, no chain of bonds joined the silica to the hafnia in 12 of 16 cells. The shift of such a cell is that of two separate faces with the oxide between them, and not of a bonded gate stack. About half of the carbon was free CO₂.", "check_against_measurements": "This method missed its check: for six elements, differences between mean shifts were 0.32 V off, where 0.25 was allowed and predicting no change gives 0.44. That supports a large change's direction, and not its size. The other quantities are unchecked.", "limits": "There is no silicon channel, gate metal or fixed charge, and the layer was put at the interface by hand. The potentials have no explicit long-range electrostatics. PET-MAD's energies favour large dipoles more than r²SCAN's do, so it probably exaggerates differences between layers. The slab's free faces can set its gap. The melt's height is fixed by an assumed volume for each oxide, which the added thickness mostly repeats.", "note": "This is one small glass. Its step scatters from glass to glass by 0.6 to 1.2 V, depending on the layer, so only the mean of many is a prediction. A state's shares are as the DFT code divides it among the atoms, and another division would give other shares.", "zero_of_the_shifts": "The blank only adds HfO₂ to HfO₂, which should shift nothing, yet its vacuum step lies 0.26 ± 0.05 V from that of the stack with no layer, for an unknown cause. So the zero of these shifts is unsure by about that much, and those from the blank were mostly more negative than the measured ones.", "threshold_shift_of_all_cells_V": {"mean": -0.28, "standard_error": 0.088, "cells": 122, "mean_from_the_stack_with_no_layer": -0.017}, "r2SCAN": {"vacuum_step_hafnia_less_silica_eV": -3.02, "slab_gap_eV": 0.951, "highest_filled_state_shares": {"Si": 0.06, "O": 0.94, "Hf": 0.0, "Ta": 0.0, "C": 0.0}, "lowest_empty_state_shares": {"Si": 0.0, "O": 0.34, "Hf": 0.07, "Ta": 0.59, "C": 0.01}, "threshold_shift_V": 1.512, "largest_force_left_eV_per_angstrom": 0.079, "dopants": {"C": {"effective_coordination_number": 2.24, "oxygen_bond_angstrom": 1.19, "share_of_its_oxygens_on_Si": 0.0, "share_of_its_oxygens_on_Hf": 0.44}, "Ta": {"effective_coordination_number": 4.73, "oxygen_bond_angstrom": 1.916, "share_of_its_oxygens_on_Si": 0.19, "share_of_its_oxygens_on_Hf": 0.56}}, "Si_O_Si_bridges": 46, "oxygens_on_one_Si": 4, "O_O_bonds": 0}, "structure_from_the_learned_potentials": {"cell_angstrom": [10.5, 10.5, 30.0], "elements": "Si O O O O O O Si O Si O O Si O Si Si O O O O O O O Si O Si Si Si O Si O O Si O Si O O O Si Si O O O O O O Si Si O O O O O O Si Si O O O O O Si Si O O O O Si O Si O Si O Hf Hf O Hf Hf Hf O O Hf Hf O O Hf Hf O Hf O O O O O O O Hf O Hf Hf O O O Hf O O O O O O Hf O O Hf O O O Hf O O O Hf O O O Hf O Hf O O O O O O O Hf Hf O Hf Hf O O O O Ta O Ta O C Ta C O O O O O C O O O O C O O O O O O O Ta", "tags": "00010101010100010110011010101001110000010110100111100011001011001011111012222121222122121121212221111221221122111111122222211221112121211221211111111111111111111111111111", "positions_angstrom": [[4.192, 7.309, 6.242], [10.113, 2.678, 6.919], [5.676, 0.878, 5.121], [4.575, 4.515, 12.015], [7.445, 2.252, 6.626], [4.182, 7.201, 12.059], [2.158, 2.069, 6.397], [4.247, 8.792, 11.471], [2.629, 6.923, 6.015], [10.487, 2.528, 12.048], [1.363, 6.406, 8.343], [2.481, 5.577, 10.69], [7.486, 5.762, 8.577], [6.693, 7.176, 8.464], [5.198, 10.013, 5.94], [8.238, 0.323, 9.713], [8.448, 8.192, 6.376], [7.761, 5.069, 10.01], [9.038, 6.152, 11.983], [10.499, 6.681, 5.975], [5.989, 3.708, 5.253], [3.477, 2.582, 10.698], [0.608, 7.348, 10.904], [3.377, 1.341, 7.193], [9.751, 8.755, 12.762], [1.363, 6.176, 6.715], [9.266, 10.327, 12.386], [5.959, 2.256, 6.003], [2.827, 9.439, 11.356], [1.162, 3.162, 7.079], [6.44, 9.789, 6.961], [9.146, 3.358, 11.537], [1.142, 6.116, 9.937], [9.372, 10.467, 10.794], [8.837, 1.728, 7.223], [5.156, 6.067, 5.883], [8.263, 9.516, 8.779], [6.666, 4.734, 7.623], [5.213, 7.354, 9.081], [0.535, 4.858, 14.17], [4.788, 8.552, 5.336], [5.575, 1.914, 12.279], [4.879, 5.962, 9.836], [4.737, 2.256, 7.103], [6.82, 0.556, 10.451], [1.644, 3.34, 8.634], [6.424, 5.077, 6.029], [6.312, 0.462, 11.997], [7.704, 0.113, 12.858], [2.273, 1.848, 16.202], [0.616, 3.643, 13.088], [8.926, 6.031, 7.893], [8.643, 1.626, 8.831], [3.774, 10.405, 6.609], [4.281, 2.901, 12.068], [9.085, 4.881, 10.923], [4.245, 7.67, 7.84], [7.83, 5.786, 5.528], [5.121, 8.591, 10.085], [1.404, 4.589, 6.392], [0.549, 6.377, 13.502], [10.258, 7.227, 12.286], [8.938, 6.659, 6.383], [8.978, 0.225, 6.611], [10.115, 1.15, 12.891], [2.813, 1.052, 8.69], [10.461, 5.009, 10.082], [2.21, 2.225, 9.733], [0.978, 2.102, 10.822], [4.011, 5.822, 11.207], [5.3, 9.75, 12.342], [8.029, 9.513, 7.169], [5.67, 10.3, 17.128], [9.5, 1.621, 24.453], [4.252, 9.454, 23.352], [0.754, 8.015, 24.876], [6.001, 1.619, 24.453], [9.427, 1.102, 20.841], [9.5, 6.87, 24.452], [4.496, 7.024, 20.964], [2.502, 8.338, 23.059], [7.75, 9.457, 23.355], [2.502, 6.867, 24.449], [7.686, 4.441, 21.277], [0.748, 5.575, 24.818], [0.751, 4.204, 23.35], [9.598, 5.083, 20.658], [7.746, 5.577, 24.825], [2.448, 10.376, 20.644], [0.513, 9.692, 21.224], [7.752, 2.769, 24.879], [1.191, 1.57, 20.296], [6.002, 3.09, 23.064], [4.26, 9.739, 21.319], [7.752, 8.019, 24.879], [4.251, 8.016, 24.878], [7.75, 4.207, 23.353], [4.063, 4.318, 21.305], [9.513, 8.289, 20.482], [7.407, 3.331, 19.444], [8.202, 9.708, 21.116], [2.501, 3.087, 23.058], [4.249, 2.766, 24.877], [9.162, 9.974, 17.328], [7.746, 0.328, 24.828], [9.489, 0.368, 22.868], [8.07, 6.876, 20.561], [2.415, 10.497, 18.576], [0.754, 2.766, 24.877], [2.497, 0.363, 22.867], [2.608, 6.61, 20.928], [2.296, 8.345, 19.833], [0.557, 10.186, 16.82], [2.58, 3.302, 20.437], [2.949, 9.24, 15.98], [2.153, 10.231, 14.042], [3.844, 1.614, 20.536], [0.752, 9.454, 23.351], [9.5, 8.342, 23.064], [5.996, 0.367, 22.867], [0.748, 0.325, 24.82], [4.251, 4.205, 23.35], [2.498, 5.613, 22.866], [7.405, 1.693, 20.813], [0.336, 6.763, 20.784], [6.002, 6.867, 24.452], [5.995, 5.616, 22.866], [5.612, 0.676, 20.694], [7.969, 0.767, 16.341], [2.406, 7.013, 17.225], [4.252, 0.324, 24.823], [7.087, 7.756, 14.184], [6.002, 8.34, 23.064], [10.178, 2.615, 17.055], [9.489, 5.617, 22.866], [6.175, 6.0, 20.809], [1.631, 8.714, 17.943], [9.501, 3.092, 23.064], [2.501, 1.618, 24.45], [1.122, 1.502, 18.029], [4.251, 5.574, 24.822], [9.414, 3.004, 20.141], [6.062, 1.846, 18.701], [0.929, 4.258, 21.253], [2.309, 5.176, 17.503], [6.024, 4.727, 19.359], [9.364, 4.214, 16.954], [5.434, 7.031, 18.058], [7.94, 8.153, 14.833], [3.288, 3.054, 15.324], [2.542, 9.753, 15.004], [9.672, 4.744, 15.127], [9.623, 0.61, 18.871], [5.101, 2.262, 15.649], [2.657, 5.387, 19.375], [5.732, 9.712, 19.263], [6.245, 9.683, 18.106], [7.116, 6.19, 16.706], [7.532, 3.301, 17.18], [3.409, 2.718, 13.466], [3.826, 4.406, 16.615], [6.271, 6.588, 17.394], [8.808, 8.545, 15.516], [10.134, 8.433, 18.522], [0.429, 5.193, 17.464], [8.786, 4.897, 18.724], [1.831, 4.56, 15.169], [2.131, 3.212, 18.444], [7.35, 9.051, 17.928], [6.427, 1.713, 16.84]]}, "structure_after_r2SCAN": {"cell_angstrom": [10.5, 10.5, 30.0], "elements": "Si O O O O O O Si O Si O O Si O Si Si O O O O O O O Si O Si Si Si O Si O O Si O Si O O O Si Si O O O O O O Si Si O O O O O O Si Si O O O O O Si Si O O O O Si O Si O Si O Hf Hf O Hf Hf Hf O O Hf Hf O O Hf Hf O Hf O O O O O O O Hf O Hf Hf O O O Hf O O O O O O Hf O O Hf O O O Hf O O O Hf O O O Hf O Hf O O O O O O O Hf Hf O Hf Hf O O O O Ta O Ta O C Ta C O O O O O C O O O O C O O O O O O O Ta", "tags": "00010101010100010110011010101001110000010110100111100011001011001011111012222121222122121121212221111221221122111111122222211221112121211221211111111111111111111111111111", "positions_angstrom": [[4.192, 7.309, 6.242], [10.113, 2.678, 6.919], [5.676, 0.878, 5.121], [4.677, 4.478, 11.945], [7.445, 2.252, 6.626], [4.336, 7.107, 12.104], [2.158, 2.069, 6.397], [4.267, 8.723, 11.56], [2.629, 6.923, 6.015], [10.519, 2.583, 12.012], [1.363, 6.406, 8.343], [2.514, 5.605, 10.723], [7.486, 5.762, 8.577], [6.693, 7.176, 8.464], [5.198, 10.013, 5.94], [8.255, 0.323, 9.698], [8.448, 8.192, 6.376], [7.789, 5.112, 10.026], [9.122, 6.211, 11.972], [10.499, 6.681, 5.975], [5.989, 3.708, 5.253], [3.535, 2.594, 10.604], [0.63, 7.417, 10.791], [3.377, 1.341, 7.193], [9.824, 8.827, 12.709], [1.363, 6.176, 6.715], [9.324, 10.394, 12.347], [5.959, 2.256, 6.003], [2.844, 9.302, 11.616], [1.162, 3.162, 7.079], [6.44, 9.789, 6.961], [9.168, 3.406, 11.535], [1.191, 6.133, 9.928], [9.421, 10.528, 10.761], [8.837, 1.728, 7.223], [5.156, 6.067, 5.883], [8.263, 9.516, 8.779], [6.666, 4.734, 7.623], [5.213, 7.354, 9.081], [0.57, 4.998, 14.001], [4.788, 8.552, 5.336], [5.596, 1.867, 12.244], [4.882, 5.936, 9.786], [4.737, 2.256, 7.103], [6.84, 0.517, 10.445], [1.644, 3.34, 8.634], [6.424, 5.077, 6.029], [6.35, 0.41, 11.985], [7.766, 0.13, 12.838], [2.345, 1.992, 15.974], [0.678, 3.726, 13.011], [8.926, 6.031, 7.893], [8.643, 1.626, 8.831], [3.774, 10.405, 6.609], [4.352, 2.883, 11.953], [9.125, 4.932, 10.916], [4.245, 7.67, 7.84], [7.83, 5.786, 5.528], [5.076, 8.557, 10.117], [1.404, 4.589, 6.392], [0.692, 6.505, 13.378], [10.338, 7.322, 12.192], [8.938, 6.659, 6.383], [8.978, 0.225, 6.611], [10.134, 1.228, 12.876], [2.813, 1.052, 8.69], [10.517, 5.021, 10.105], [2.229, 2.228, 9.707], [1.027, 2.119, 10.826], [4.077, 5.803, 11.188], [5.399, 9.68, 12.371], [8.029, 9.513, 7.169], [5.756, 10.448, 16.887], [9.491, 1.978, 24.08], [4.244, 9.811, 22.979], [0.745, 8.372, 24.504], [5.992, 1.976, 24.081], [9.401, 1.416, 20.456], [9.491, 7.227, 24.079], [4.511, 7.347, 20.551], [2.493, 8.695, 22.687], [7.741, 9.814, 22.982], [2.493, 7.224, 24.076], [7.684, 4.778, 20.907], [0.739, 5.932, 24.446], [0.742, 4.561, 22.978], [9.582, 5.414, 20.246], [7.737, 5.934, 24.453], [2.448, 10.662, 20.266], [0.521, 9.989, 20.862], [7.744, 3.126, 24.506], [1.175, 1.865, 19.942], [5.993, 3.447, 22.691], [4.252, 10.056, 20.953], [7.744, 8.376, 24.507], [4.242, 8.372, 24.505], [7.741, 4.564, 22.981], [4.018, 4.677, 20.944], [9.533, 8.618, 20.091], [7.345, 3.643, 19.1], [8.203, 10.029, 20.767], [2.493, 3.444, 22.686], [4.24, 3.123, 24.505], [9.205, 10.158, 16.952], [7.738, 0.685, 24.455], [9.48, 0.725, 22.496], [8.096, 7.204, 20.206], [2.424, 10.772, 18.233], [0.745, 3.123, 24.504], [2.488, 0.72, 22.494], [2.63, 6.881, 20.527], [2.322, 8.62, 19.454], [0.581, 10.43, 16.463], [2.568, 3.604, 20.07], [2.975, 9.482, 15.586], [2.091, 10.665, 13.793], [3.843, 1.925, 20.169], [0.743, 9.811, 22.978], [9.491, 8.699, 22.691], [5.988, 0.724, 22.495], [0.739, 0.682, 24.448], [4.242, 4.562, 22.978], [2.489, 5.97, 22.494], [7.397, 2.023, 20.508], [0.328, 7.074, 20.402], [5.993, 7.224, 24.08], [5.986, 5.973, 22.493], [5.619, 0.974, 20.316], [8.002, 0.938, 15.996], [2.349, 7.24, 16.813], [4.243, 0.681, 24.45], [7.186, 7.808, 13.853], [5.994, 8.697, 22.692], [10.188, 2.827, 16.71], [9.48, 5.974, 22.494], [6.197, 6.355, 20.429], [1.677, 8.972, 17.554], [9.492, 3.448, 22.691], [2.493, 1.975, 24.078], [1.115, 1.764, 17.7], [4.242, 5.93, 24.449], [9.384, 3.305, 19.691], [6.049, 2.045, 18.42], [0.91, 4.575, 20.873], [2.316, 5.411, 17.112], [5.985, 5.07, 19.002], [9.361, 4.436, 16.681], [5.305, 7.217, 17.194], [7.999, 8.205, 14.55], [3.349, 3.207, 15.115], [2.523, 10.084, 14.674], [9.66, 4.969, 14.881], [9.596, 0.791, 18.54], [5.153, 2.42, 15.396], [2.671, 5.655, 18.994], [5.838, 9.878, 19.02], [6.342, 9.828, 17.86], [6.995, 6.05, 16.112], [7.567, 3.429, 16.934], [3.401, 2.764, 13.306], [3.897, 4.618, 16.345], [6.14, 6.607, 16.672], [8.827, 8.568, 15.309], [10.207, 8.662, 18.144], [0.412, 5.374, 17.262], [8.676, 5.242, 18.363], [1.831, 4.706, 15.055], [2.12, 3.47, 18.093], [7.439, 9.191, 17.675], [6.467, 1.848, 16.563]]}, "run_times": ["melt and quench of 2 cells with the learned potential PET-MAD, 64 runs (170 atoms): 2,721 to 7,234 s each on 4 vCPUs (AMD EPYC, Intel Xeon).", "r²SCAN relaxation, 125 runs (170 atoms): 143 to 1,451 s each on 16 vCPUs (AMD EPYC, Intel Xeon).", "HSE06 single point, 4 runs (170 atoms): 526 to 774 s each on 16 vCPUs (AMD EPYC, Intel Xeon)."]}